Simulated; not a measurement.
{"formula": "Sr2MnZrSe5", "space_group": "Cmc2_1", "property": "magnetic ground state among collinear orders", "method": {"name": "r²SCAN+rVV10", "program": "dft", "known_error": "On insulators without a U in our tests, it told rightly whether a magnet has a net moment or is an antiferromagnet in 124 of 135, missed measured ordered moments by 0.4 μB on average, and gave an order to 9 of 22 that really have none. Its competing phases and elements may have used one too. Put on one zero, their energies agreed within 0.13 meV per atom in nine of ten, but about one magnetic run in fifty ended in another state."}, "notes": ["The moments are spins alone, and a site's is that within a sphere whose radius is about 0.4 of its atom's shortest bond.", "A label such as Se3 counts that element's sites, in the structure's order.", "Without a U, the gap in r²SCAN+rVV10 of a compound with moments on an open d shell can be several times too narrow."], "caution": "Some of these results are doubtful; see the notes after them.", "structure": {"cell": {"a": 4.069, "b": 17.805, "c": 12.866}, "sites": [["Sr", "4a", 0, 0.1062, 0], ["Sr", "4a", 0, 0.1257, 0.365], ["Mn", "4a", 0, 0.4404, 0.2364], ["Zr", "4a", 0, 0.2098, 0.6571], ["Se", "4a", 0, 0.0594, 0.6255], ["Se", "4a", 0, 0.2826, 0.0155], ["Se", "4a", 0, 0.3028, 0.3023], ["Se", "4a", 0, 0.3575, 0.6768], ["Se", "4a", 0, 0.5017, 0.4056]], "relaxed_in": "r²SCAN+rVV10", "starting_structure": "a calculated one from the Alexandria database"}, "values": {"magnetic_order": "antiferromagnetic", "kind_of_order_is_decided_in_this_method": true, "net_moment_μB_per_formula_unit": 0.0, "site_moments_μB": {"Mn": [4.11, -4.11], "Se3": [0.03, -0.03]}, "list_of_orders": [{"order": "the ground state's order (spins opposed in all of the Mn–Mn pairs at 4.08 Å, none at 6.77 Å and half at 9.13 Å)", "energy_meV_per_magnetic_atom": -43}, {"order": "spins opposed in all of the Mn–Mn pairs at 4.08 Å, half at 6.77 Å and half at 9.13 Å", "energy_meV_per_magnetic_atom": -42}, {"order": "spins opposed in all of the Mn–Mn pairs at 4.08 Å, all at 6.77 Å and half at 9.13 Å", "energy_meV_per_magnetic_atom": -41}, {"order": "spins opposed in none of the Mn–Mn pairs at 4.08 Å, all at 6.77 Å and all at 9.13 Å", "energy_meV_per_magnetic_atom": -3.8}, {"order": "parallel spins", "energy_meV_per_magnetic_atom": 0}]}, "ground_state": {"method": "r²SCAN+rVV10", "program": "dft", "energy_above_hull_meV_per_atom": 22}, "notes_on_the_results": {"notes": ["By their coarse meshes of k-points, the list's energies can be several meV off.", "Spins are opposed in all of the Mn–Mn pairs at 4.07 Å. The spins form alternating (110) layers, 4.0 Å apart.", "This is the lowest state found from nine collinear starts. The list's distances and energies, per Mn, are from rougher runs with fewer k-points, on the structure relaxed from parallel spins. With the two compared states relaxed and with the full k-points, this state lies 45 meV per Mn below parallel spins. The list leaves out further states, from −3.1 up."]}}